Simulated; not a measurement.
{"formula": "VRh4CuGa2", "space_group": "P4/mmm", "property": "Bader charges", "method": {"name": "r²SCAN, with Bader's analysis of the density", "program": "our DFT code", "known_error": "In our tests on over 100 crystals, our DFT code's and VASP's mean charges of an element differed by 0.01 e in the median, and by about 0.3 e at most, in perchlorates, where our DFT code's match a calculation with all the electrons."}, "notes": ["A Bader charge is not an oxidation state: in a salt it's usually smaller, and in an alloy it also counts how the atoms share the space.", "Our own script averages the atoms' charges, and gives any maximum of the density on a bond between two like atoms of a non-metal or metalloid to those atoms.", "Electrons between the atoms, as in an electride, count as an atom's unless the density has a maximum there.", "The remaining notes are on the crystal's structure and ground state.", "r²SCAN can give a metal moments that are too large, or that the real one lacks, and can choose the wrong order."], "caution": "The crystal's structure or ground state is in some doubt; see the notes after the results.", "structure": {"cell": {"a": 4.202, "c": 6.03}, "sites": [["V", "1a", 0, 0, 0], ["Rh", "4i", 0, 0.5, 0.2469], ["Cu", "1d", 0.5, 0.5, 0.5], ["Ga", "1b", 0, 0, 0.5], ["Ga", "1c", 0.5, 0.5, 0]], "relaxed_in": "r²SCAN", "starting_structure": "a calculated one from the Open Quantum Materials Database"}, "values": {"mean_charges_e": {"V": 1.28, "Rh": -0.65, "Cu": 0.19, "Ga": 0.56}, "mean_basin_volumes_Å3": {"V": 9.0, "Rh": 16.2, "Cu": 10.6, "Ga": 11.0}}, "ground_state": {"method": "r²SCAN", "program": "our DFT code", "energy_above_hull_meV_per_atom": 0, "magnetic_order": "ferromagnetic"}, "notes_on_the_results": {"notes": ["The remaining notes are on the crystal's structure and ground state.", "In its magnetic order, a distortion shifts atoms by up to 0.01 Å, which is averaged out in the structure that is given."]}, "run_times": {"this_property": ["Our DFT code, r²SCAN single point with Bader charges (16 atoms, 392 k-points, spin-polarised): 4.9 min on 16 vCPUs (AMD EPYC)."]}}